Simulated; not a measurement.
{"formula": "Hf2Pd2AlSb", "space_group": "I-42d", "property": "point defect", "of": {"defect": "interstitial H"}, "method": {"name": "r²SCAN supercell at one k-point, searched from several starting structures in PBEsol, corrected for its size, and set against HSE06's band edges", "program": "VASP 6.6.1, with our DFT code for the band edges and the permittivity, and pydefect 0.10.1 for the correction", "known_error": "Hydrogen's levels were 0.07 eV from measured ones on average in eight semiconductors; formation energies were 0.5 eV off for Schottky and Frenkel pairs, nearly all in halides, and a like calculation of neutral oxygen vacancies was 0.8 eV off."}, "notes": ["Charges from +1 to −1 were calculated, in a supercell of 60 atoms whose images lie 11.7 Å apart. There, at one mean-value k-point, away from Γ, VASP relaxed eleven defect structures with PBEsol, and then, with r²SCAN, the best at each charge that the defect held. A relaxation stops, often at its first step in the second functional, once it is predicted to gain under 4 meV more in the first or 8 meV in the second, and that gain is counted. One that runs out of steps may have up to 50 meV left. The size correction (after Kumagai and Oba) uses a static permittivity of 22 to 23 by axis.", "H₂ is taken as no richer than at 1000 K and 1 bar, and all else is at 0 K.", "The remaining notes are on the crystal's structure and ground state.", "In an intermetallic compound, boride, carbide or silicide of a transition metal, the gap in r²SCAN can be too wide as well as too narrow."], "caution": "Some of these results are doubtful; see the notes after them.", "values": {"host_band_gap_eV": 0.69, "stable_charges": [1, -1], "further_charges_may_be_stable": true, "transition_levels": [{"charges": "+1/-1", "above_valence_band_eV": 0.66, "below_conduction_band_eV": 0.02}], "formation_energy_with_fermi_level_at_valence_band_top_eV": {"+1": 0.69, "-1": 2.01}, "formation_energy_with_fermi_level_in_mid_gap_eV": 1.03, "growth_for_these_energies": {"favours_the_defect": "most", "chemical_potentials_from_elements_at_0_K_eV": {"H": -0.71}, "in_equilibrium_with": ["H₂ gas at 1000 K and 1 bar"]}}, "structure": {"cell": {"a": 6.245, "c": 12.492}, "sites": [["Hf", "8c", 0, 0, 0.2449], ["Pd", "8d", 0.2425, 0.25, 0.125], ["Al", "4a", 0, 0, 0], ["Sb", "4b", 0, 0, 0.5]], "relaxed_in": "r²SCAN", "starting_structure": "a calculated one from the Open Quantum Materials Database"}, "ground_state": {"method": "r²SCAN", "program": "our DFT code", "energy_above_hull_meV_per_atom": 0, "magnetic_order": "none"}, "notes_on_the_results": {"notes": ["Aligned by the mean electrostatic potential, HSE06's valence-band top lies 0.12 eV below r²SCAN's, and its conduction-band bottom 0.02 eV below r²SCAN's, whose gap is 0.59 eV with the supercell's settings. These values leave out spin–orbit coupling, which narrows the ground state's gap by 0.02 eV. Unless it is said below, a deep level stays put while those edges move, so its depth changes by that edge's shift.", "The level (+1/−1) takes more than one electron at once, but there the charge 0 lies 0.01 eV higher by a hydrogen-like estimate, so near that a negative U isn't shown.", "At a charge of +1, it has 1 Pd at 1.72 Å and 1 Al at 1.95 Å. At a charge of −1, it has 2 Hf at 2.19 Å and 2 Al at 2.48 Å.", "The level (+1/−1) lies so near the conduction-band bottom that the charge −1 may not be stable. Only its likeliest places were calculated, so a lower one may have been missed. Only the nearest neighbours are listed, so longer bonds may be left out."]}, "run_times": {"this_property": ["Our DFT code, r²SCAN single point (12 atoms, 36 k-points): 18 s on 4 vCPUs (Intel Xeon).", "Our DFT code, HSE06 single point with band energies (12 atoms, 75 k-points, bands at 5 k-points): 4.8 min on 16 vCPUs (Intel Xeon).", "Our DFT code, r²SCAN single point with band energies (12 atoms, 75 k-points, bands at 4 k-points): 27 s on 4 vCPUs (Intel Xeon).", "Our DFT code, r²SCAN DFPT Γ-point phonons, permittivity and Born charges with their ground state (12 atoms, 147 k-points, further k-points of its own for the field's response): 4.9 min on 16 vCPUs (Intel Xeon).", "pydefect, finite-size charge corrections, 11 runs: 2 s each on 4 vCPUs (Intel Xeon), summing to 22 s.", "Its runs, timed or not, include those on the perfect crystal, and any on an element, but not those behind its hull of competing phases."]}}